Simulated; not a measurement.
{"property": "XPS core-level shifts at a defect", "host": "germanium", "formula": "Ge", "space_group": "Fd-3m", "defect": "N on a site of Ge next to Sn on a site of Ge", "symbol": "N_Ge–Sn_Ge(-1)", "charge": -1, "series": ["Core-level shifts of N in germanium", "Core-level shifts of Sn in germanium", "Core-level shifts of the host's atoms around a guest on a site of Ge next to Sn on a site of Ge in germanium"], "method": "Every value is calculated by DFT, and not measured, in the plane-wave PAW program VASP 6.6.1. The cell has 216 sites, on the measured lattice (at 298 K, doi:10.1107/S0021889875010965), with one mean-value k-point, a cutoff of 410 eV, a finer grid for the density than usual and the PAW files Ge_GW, N and Sn_d. The Ge that gets a hole has Ge_d_GW instead, whose d shell is in the valence, both with the hole and without, but not in the relaxation or the table of atoms. The start is the lowest state of this charge in an earlier search of many sites, shapes and spins, in r²SCAN and HSE06. Its relaxation is in the meta-GGA r²SCAN, as a closed shell. That state's bonds, charges and core levels are used to choose at most three atoms, within 5.5 Å of the defect. On that structure, r²SCAN, the screened hybrid HSE06 and the GGA PBEsol give each one's binding energy as the difference of two total energies (ΔSCF), without and with a whole core hole. Its electron leaves the cell, the valence electrons relax, and the atoms and the other core electrons are held. The hole has no spin, and there is no spin–orbit coupling. Such an energy holds a constant of the PAW file, so only its shift is given, from a reference in the same supercell. Our own code aligns each cell with the perfect one by its far atoms' core levels, and takes out the potential of a charged defect's images, as Kumagai and Oba's point charges (Phys. Rev. B 89, 195205) in the crystal's calculated static permittivity. Bader charges are from critic2, with the smooth valence density summed in the whole density's basins, so they can differ from all-electron ones. The warm-ups start from neutral atoms' density, which in a charged cell draws a harmless warning from VASP's mixer (BRMIX).", "definitions": "A positive shift is to a higher binding energy. It's that between two peaks of one sample, with one Fermi level, in the limit of few defects. A defect that moves the Fermi level also moves all the peaks together, which isn't counted. A charged defect's own potential is counted, with no screening by free carriers or by a nearby defect of the other sign. The initial-state part is from the Kohn–Sham core level in the ground state, and the screening part is the rest, which is negative where the electrons screen the hole better than at the reference. The final state is the one that an SCF with a closed shell reached, and there are no satellites, widths or intensities. Few atoms lie beside a dilute defect, so a shift doesn't show that its peak could be seen. A small v is a vacancy.", "lab_check": "This method missed its lab check, whose mark was a mean miss of 25%. On 36 shifts of a host's atom with one or two known bonds changed, r²SCAN's mean miss was 0.63 eV, or 56% of the measured shifts' mean size (59% in HSE06 and 52% in PBEsol). Of the 34 that were measured at 0.3 eV or more, it gave 33 the right sign and 1 almost no shift, but it gave the smaller shift of Si–H in silicon the wrong sign. All are lines of O, C, Si, Ge or As, so no metal's line was checked, and none was measured at a lone defect in a bulk crystal. They are of the same bond at a surface, at an interface or in a film, where its strain, screening and charge differ. Our shift was too large in 13 of the 14 where our defect was charged (mostly O–H), and too small in 15 of the 22 where it was neutral. On 6 shifts between two forms of a guest, mostly in heavily doped or implanted samples, r²SCAN's mean miss was 2.55 eV (89%), with every sign right. Most of that miss is from two shifts in SiO₂ between forms of opposite charge, which it made about 2.5 times too large.", "known_error": "In our tests in r²SCAN, a cell about twice as large moved 35 shifts at 16 charged defects by a mean 0.02 eV (1.5% of their mean size) and at most 0.08, and 12 shifts at 6 neutral ones by a mean 0.04 eV (6%) and at most 0.15, at a deep defect in silicon. A cutoff of 600 eV with harder PAW files for the light elements moved 20 shifts by a mean 0.01 eV (0.7%). Like atoms' core levels in the perfect cells differ by up to 0.04 eV, and mostly by under 0.01, so a shift of under 0.1 eV means little. Searching 61 defects again, with three times the random moves, found a lower state at 7 of their 183 stable charges (4%).", "notes": ["With one k-point, atoms that should be alike beside a deep defect in silicon can differ in their places and shifts, and the most shifted of them is the one given. This host's narrow gap probably gives it the same error."], "lines": [{"line": "N 1s", "atom": "N1", "which": "the defect's own N", "neighbours_in_r²SCAN": "2 Ge at 1.91 Å and 1 Sn at 2.14 Å", "Bader_charge_in_r²SCAN_e": -1.41, "against": "the line of N_Ge(-1) in the same crystal", "note": "With the hole the lowest empty level lies only 0.20 eV in PBEsol above the highest filled one, at this k-point. So some charge may have fallen towards that hole, or another final state may lie close by, and this shift is less sure.", "shift_eV": {"r²SCAN": -0.34, "HSE06": -0.34, "PBEsol": -0.3}, "agreement_between_methods": "The three methods agree on the sign. They span 0.04 eV, or 12% of their mean size.", "parts_in_r²SCAN_eV": {"initial_state": -0.3, "screening": -0.04}, "alignment_and_images_included_in_r²SCAN_eV": 0.03, "reference_sites_in_r²SCAN": [{"neighbours": "3 Ge at 1.94 to 1.95 Å", "Bader_charge_e": -1.38}]}, {"line": "Sn 3d", "atom": "Sn2", "which": "the defect's own Sn", "neighbours_in_r²SCAN": "1 N at 2.14 Å and 3 Ge at 2.66 Å", "Bader_charge_in_r²SCAN_e": 0.78, "against": "the line of Sn_Ge(0) in the same crystal", "note": "With the hole the lowest empty level lies only 0.18 eV in PBEsol above the highest filled one, at this k-point. So some charge may have fallen towards that hole, or another final state may lie close by, and this shift is less sure.", "shift_eV": {"r²SCAN": 0.13, "HSE06": 0.18, "PBEsol": 0.1}, "agreement_between_methods": "The three methods don't settle the sign, as at least one is within 0.1 eV of zero. They span 0.08 eV, or 59% of their mean size.", "parts_in_r²SCAN_eV": {"initial_state": 0.09, "screening": 0.04}, "alignment_and_images_included_in_r²SCAN_eV": -0.17, "reference_sites_in_r²SCAN": [{"neighbours": "4 Ge at 2.58 Å", "Bader_charge_e": 0.32}]}, {"line": "Ge 2p", "atom": "Ge4", "which": "the Ge whose bonds the defect changes most, or one of several such, which is on or near a site of its own, 1.9 Å from the nearest part of the defect", "neighbours_in_r²SCAN": "1 N at 1.91 Å and 3 Ge at 2.44 to 2.55 Å", "Bader_charge_in_r²SCAN_e": 0.52, "against": "the line of Ge in the perfect crystal", "shift_eV": {"r²SCAN": 0.17, "HSE06": 0.19, "PBEsol": 0.14}, "agreement_between_methods": "The three methods agree on the sign. They span 0.05 eV, or 30% of their mean size.", "parts_in_r²SCAN_eV": {"initial_state": 0.04, "screening": 0.13}, "alignment_and_images_included_in_r²SCAN_eV": -0.14, "reference_sites_in_r²SCAN": [{"neighbours": "4 Ge at 2.45 Å", "Bader_charge_e": 0.0}]}], "structure_in_r²SCAN": {"shape": "One N lies between the sites, with 2 Ge at 1.91 Å and 1 Sn at 2.14 Å. One Sn lies 0.50 Å from a 4-fold site of Ge, with 1 N at 2.14 Å and 6 Ge at 2.66 to 3.43 Å. A 4-fold site of Ge is empty, 1.03 Å from the N and 1.95 Å from the Sn. Those two atoms are 2.14 Å apart.", "largest_force_eV_per_Å": 0.03, "triplet_above_the_closed_shell_at_this_structure_and_k_point_eV": 0.64, "nearest_and_most_shifted_atoms": {"columns": "atom, x, y and z (Å from the defect's middle), Bader charge (e), and initial-state shift (eV; Ge 2p, N 1s and Sn 3d) from its own site in the perfect crystal, or for one of the defect's own atoms from its reference. The initial-state shifts of Ge are rough here, with the d shell frozen, which has moved them by up to 0.6 eV, or more than their size", "rows": ["N1 -0.061 -0.061 -0.906 -1.41 -0.30", "Sn2 0.591 0.591 1.023 +0.78 +0.09", "Ge3 0.761 -1.659 -1.555 +0.51 +0.11", "Ge4 -1.659 0.761 -1.556 +0.52 +0.11", "Ge5 -1.718 -1.719 1.275 -0.05 -0.81", "Ge6 2.251 -0.648 2.693 -0.09 -0.18", "Ge7 -0.648 2.252 2.693 -0.09 -0.18", "Ge8 2.283 2.283 -0.148 -0.10 -0.41", "Ge9 2.339 -0.490 -3.000 +0.00 -0.32", "Ge10 -0.490 2.340 -3.001 +0.00 -0.32", "Ge11 0.915 0.915 -4.401 +0.00 -0.22", "Ge12 2.157 -3.230 -0.113 -0.01 -0.05", "Ge13 -3.229 2.157 -0.114 -0.01 -0.05", "Ge14 -3.287 -0.555 -2.901 -0.02 -0.13", "Ge15 -0.555 -3.287 -2.901 -0.02 -0.13", "Ge16 -3.249 -3.249 0.011 +0.00 -0.26", "Ge17 -3.357 -0.624 2.741 -0.02 -0.47", "Ge18 -0.623 -3.358 2.742 -0.02 -0.47", "Ge19 -2.018 0.855 4.156 -0.01 -0.29", "Ge20 0.855 -2.018 4.156 -0.01 -0.29"]}, "references": {"N_Ge(-1)": "One N lies 0.86 Å from a 4-fold site of Ge, with 3 Ge at 1.94 to 1.95 Å.", "Sn_Ge(0)": "One Sn lies on a 4-fold site of Ge, with 4 Ge at 2.58 Å."}, "primitive_cell_Å": ["0.0000 2.8289 -2.8289", "-2.8285 -2.8288 0.0000", "0.0000 2.8289 2.8289"], "supercell_matrix": [[3, 6, 3], [3, 0, 3], [3, 0, -3]], "nearest_image_Å": 17}, "run_times": ["r²SCAN relaxation in VASP, with core levels and a triplet's single point, 3 runs (216 atoms): 894 to 2,559 s each on 16 vCPUs (AMD EPYC).", "r²SCAN relaxation of the perfect cell in VASP, with core levels (216 atoms): 403 s on 16 vCPUs (AMD EPYC).", "r²SCAN single point in VASP, and its Bader charges in critic2, 4 runs (216 atoms): 659 to 966 s each on 16 vCPUs (AMD EPYC).", "r²SCAN single points without a core hole and with each, in VASP, from a semilocal warm-up, 5 runs (216 atoms): 1,013 to 1,481 s each on 16 vCPUs (AMD EPYC).", "HSE06 single point without a core hole, in VASP, from a semilocal warm-up, 6 runs (216 atoms): 1,335 to 3,255 s each on 16 vCPUs (AMD EPYC, Intel Xeon).", "HSE06 single point with a core hole, in VASP, from a semilocal warm-up, 6 runs (216 atoms): 1,995 to 3,319 s each on 16 vCPUs (AMD EPYC, Intel Xeon).", "PBEsol single points without a core hole and with each, in VASP, from a semilocal warm-up, 5 runs (216 atoms): 379 to 1,542 s each on 16 vCPUs (AMD EPYC).", "PBEsol single point without a core hole, in VASP, from a semilocal warm-up (216 atoms): 180 s on 16 vCPUs (AMD EPYC)."]}